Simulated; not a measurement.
{"formula": "Ba2Ge", "space_group": "Pnma", "property": "electronic permittivity and Born charges", "method": {"name": "HSE06 perturbation theory, with the ions held, on the structure from r²SCAN", "program": "dft", "known_error": "In our tests of HSE06 on 19 crystals without moments, the electronic permittivity was typically 2% from the measured one, and at worst 35% too low."}, "notes": ["The structure's stability wasn't tested in HSE06."], "caution": "Some of these results are doubtful; see the notes after them.", "structure": {"cell": {"a": 8.485, "b": 5.443, "c": 10.143}, "sites": [["Ba", "4c", 0.0173, 0.25, 0.1716], ["Ba", "4c", 0.1466, 0.25, 0.5846], ["Ge", "4c", 0.2491, 0.25, 0.9017]], "relaxed_in": "r²SCAN", "starting_structure": "a measured one from the Crystallography Open Database"}, "values": {"electronic_permittivity": null, "refractive_index": null, "principal_refractive_indices": null, "birefringence": null, "reflectance_below_the_gap": null, "electronic_polarisability_Å3_per_formula_unit": null, "electronic_permittivity_tensor": null, "born_charges_e": null}, "ground_state": {"method": "r²SCAN", "program": "dft", "energy_above_hull_meV_per_atom": 0, "magnetic_order": "none"}, "notes_on_the_results": {"notes": ["The numbers that follow are only as calculated, and are too unsure to count as results. The response to a field didn't converge with the k-points of our usual mesh, and no finer one was run.", "Electronic permittivity ε∞, with the ions held: 15.40 along a, 13.38 along b and 13.57 along c, with a mean of 14.12. Well below the gap and above the vibrations, the mean gives a refractive index of 3.757, and the birefringence is 0.267.", "Born charges in e, as means over directions: Ba1 +2.48 (principal values +2.16, +2.42 and +2.85), Ba2 +1.70, Ge −4.18.", "Where the gap without exact exchange is narrow or closed, as it is here, HSE06's electronic permittivity can be far off.", "The remaining notes are on the crystal's structure and ground state.", "In r²SCAN, a gap as narrow as this crystal's is often half the real one, or less."]}, "run_times": {"this_property": ["HSE06 single point (12 atoms, 24 k-points): 39 s on 16 vCPUs (AMD EPYC).", "HSE06 DFPT permittivity and Born charges with their ground state (12 atoms, 24 k-points): 20 min on 32 vCPUs (AMD EPYC).", "Together these used 11 vCPU-hours."]}}